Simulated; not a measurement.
{"formula": "PdP2", "space_group": "C2/c", "property": "relaxed structure and formation energy", "method": {"name": "r²SCAN", "program": "dft", "known_error": "On compounds other than oxides and halides in our tests, it missed measured formation enthalpies by 0.06 eV per atom and volumes by 1.6% on average. Its competing phases and elements may have used one too. Put on one zero, their energies agreed within 0.13 meV per atom in nine of ten, but about one magnetic run in fifty ended in another state."}, "notes": ["A learned potential took the relaxation's first steps, and DFT finished it. No distortion of lower symmetry was looked for, except any that an order of spins or orbitals brings, so the crystal may be unstable against one.", "The hull is built from a list of measured and predicted phases of these elements, in the same method. Most of those were relaxed by a learned potential and then loosely by DFT, which in a few left the potential's cell as it was.", "In our tests the cohesive energies of 22 transition metals missed by 0.4 eV per atom on average, and a compound carries its elements' errors in proportion.", "The formation energy is relative to fcc Pd (ferromagnetic in r²SCAN, unlike the real metal; the moments lower that metal by about 10 meV per Pd atom) and black P (measured enthalpies usually start from red P or else from white P, which lies higher)."], "caution": "Some of these results are doubtful; see the notes after them.", "values": {"formation_energy_eV_per_atom": -0.497, "energy_above_hull_meV_per_atom": 0, "cohesive_energy_eV_per_atom": 4.12, "band_gap_eV": 0.56, "gap_is_direct": false, "least_direct_gap_eV": 0.94, "density_g_per_cm3": 5.52, "volume_Å3_per_atom": 16.88, "magnetic_order": "none", "dimensions_of_bonding": 3, "is_polar": false, "nearest_neighbours_Å": {"P–P": 2.21, "Pd–P": 2.35}, "neighbours": {"Pd": "4 P at 2.35 Å [PdP₄ square]", "P": "2 P at 2.21 and 2.23 Å and 2 Pd at 2.35 Å"}, "shortest_distances_of_other_pairs_Å": {"Pd–Pd": 3.15}, "lowest_mixture_of_other_formulas": [{"formula": "PdP3", "space_group": "Im-3", "share_of_atoms": 0.815, "formation_energy_eV_per_atom": -0.292, "structure_is_from": "the Materials Project"}, {"formula": "Pd7P3", "space_group": "R-3", "share_of_atoms": 0.185, "formation_energy_eV_per_atom": -0.503, "structure_is_from": "the Materials Project"}], "energy_above_that_mixture_meV_per_atom": -166}, "measured": ["Measured: band gap 0.65 eV.", "Measured: density 5.631 g/cm³ (NiP2 type, calculated from the unit cell).", "Measured: density 5.638 g/cm³ (x-ray)."], "structure": {"cell": {"a": 6.894, "b": 5.864, "c": 5.887, "beta": 121.67}, "sites": [["Pd", "4c", 0.25, 0.25, 0], ["P", "8f", 0.1862, 0.1241, 0.334]], "relaxed_in": "r²SCAN", "before_relaxation": {"source": "a calculated one from the Materials Project", "space_group": "C2/c", "cell": {"a": 6.89, "b": 5.857, "c": 5.881, "beta": 121.7}, "sites": [["Pd", "4c", 0.25, 0.25, 0], ["P", "8f", 0.1859, 0.1245, 0.334]]}}, "notes_on_the_results": {"notes": ["With a gap as narrow as this crystal's, r²SCAN can put the wrong valley lowest, as it does in Ge.", "Through its 4 P, Pd shares corners with 4 Pd (Pd–P–Pd 124°).", "Learned potentials relaxed some other structures of this formula and put them higher, and DFT didn't calculate them. The nearest is in space group Pa-3, and is estimated to lie about 65 meV per atom higher.", "The relaxed crystal is itself among the listed phases, one from the Materials Project, and the Materials Project or the COD lists a sample in its space group.", "No moments survive from a start with parallel spins.", "The band gap is indirect, from a point near k = (0.07, 0.36, −0.06) to a point near k = (0.53, 0, −0.68). The least direct gap lies at a point near k = (0.54, 0, −0.64). Here k is in the reciprocal axes of the conventional cell.", "At its size, the gap in r²SCAN is typically 20 to 40% too narrow, by our tests, and can be under half the real one."]}, "run_times": {"relaxation_and_ground_state": ["r²SCAN single point, 2 runs (6 atoms): 5 s (384 k-points) and 7 s (100 k-points, spin-polarised) on 4 vCPUs.", "r²SCAN relaxation (6 atoms, 175 k-points, 6 steps): 7 s on 4 vCPUs (AMD EPYC 9R45).", "r²SCAN single point with band energies (6 atoms, 216 k-points, bands at 331 k-points): 6 s on 16 vCPUs (AMD EPYC).", "r²SCAN single point with band energies, 2 runs (6 atoms, 216 k-points): 6 s (bands at 30 k-points) and 11 s (bands at 115 k-points) on 4 vCPUs (Intel Xeon).", "Together these used 4.0 vCPU-minutes."]}}